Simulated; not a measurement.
{"formula": "Cr2SiO4", "space_group": "Fddd", "property": "the elastic constants, and the bulk, shear and Young's moduli", "method": {"name": "small strains, starting from the crystal as relaxed in PBE+D3", "program": "our DFT code", "run_in": "PBE+D3", "as_run": ["Our DFT code strained the relaxed crystal, in PBE+D3."], "in_general": "The cell is strained slightly along each independent direction, its atoms are relaxed, and the elastic constants are read from the stresses, in the ground state's own method and magnetic order. The moduli are Hill's means for a dense polycrystal at 0 K. They say how a perfect crystal gives at first, and nothing of when it yields or breaks. Our DFT code, VASP or ABINIT gives the forces and stresses, and our own scripts fit the constants to them. Outside our DFT code they also relax the atoms, and they correct VASP's stress for its cutoff."}, "notes": ["Our DFT code strained the relaxed crystal, in PBE+D3."], "caution": "Some of these results are doubtful; see the notes after them.", "values": {"bulk_modulus_in_GPa": null, "shear_modulus_in_GPa": null, "Young's_modulus_in_GPa": null}, "structure": {"origin_choice": 2, "cell": {"a": 5.719, "b": 9.542, "c": 11.043}, "sites": [["Cr", "16f", 0.125, 0.4992, 0.125], ["Si", "8a", 0.125, 0.125, 0.125], ["O", "32h", 0.0454, 0.2683, 0.4509]], "relaxed_in": "PBE+D3", "starting_structure": "a measured one from the Crystallography Open Database"}, "notes_on_the_results": {"notes": ["Stiffness: no reliable result. A strained cell lies 0.6 meV per atom lower than it would if its stress were linear in the strain, so the stresses give no reliable elastic constants. That can happen where a strain lets an open shell's orbitals or spins settle into another state, or where the crystal is near an instability.", "A linear fit to the stresses all the same gives, in GPa, C₁₁ = 820, C₁₂ = 300, C₁₃ = 795, C₂₂ = 210, C₂₃ = 346, C₃₃ = 1131, C₄₄ = 42.9, C₅₅ = 97.4, C₆₆ = 54.6 (atoms relaxed under strains of about 1%, x along a and y in the plane of a and b). Hill's mean of those gives a bulk modulus of 371 GPa and a shear modulus of 73.1 GPa. These numbers may be far off, and don't count as results."], "on_the_method": {"caveats": ["D3's coefficients change steeply with this crystal's size, which may have given it a false cell, energy, modulus or magnetic order."]}}, "run_times": {"this_calculation": ["Our DFT code, PBE+D3 relaxation in a fixed cell for the elastic constants, 7 runs (14 atoms, 135 k-points, spin-polarised): from 5 s (1 step) to 37 s (5 steps) on 16 vCPUs, summing to 2.8 min."]}}